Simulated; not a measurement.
{"formula": "RbSn2BrCl4", "space_group": "I4/mcm", "property": "orbital make-up of the electronic states", "method": {"name": "r²SCAN+rVV10, with Löwdin's projections of the states", "program": "our DFT code", "known_error": "In our tests on 61 crystals, our DFT code and VASP agreed within 0.05 eV on a centre and 1 point on a share nine times in ten, but another choice of orbitals often changes a share by 10 to 60% of itself, and typically moves a centre by 0.1 eV, or by 0.3 for an early metal's d and 0.7 for a metal's p."}, "notes": ["Our DFT code projects the states on free atoms' orbitals, made orthogonal by Löwdin's method, and our own script averages over energy, so counts and shares are approximate.", "A shell's centre is the mean energy of the middle 80% of its filled states, over all its element's atoms, and its marks are the means around their 10% and 90% points. Its count includes its share of the bonds, so a formally empty shell has one too.", "Energies are from the valence-band top, and states are counted down to −17 eV. A shell may have gaps between its marks, so its centre is a mean and needn't be a level. Weight in a distant band can pull a mark far out, and the centre too.", "The shares of the highest filled and the lowest empty state are means over any states that are degenerate with them. Those within 0.3 eV can differ, since a flatter band nearby can outweigh that state.", "The rest of the states lies in shells that aren't named, such as most elements' outer s, or in no orbital, as between the atoms. Most metals' empty p shells aren't projected on, so their neighbours' counts and shares take in part of that weight.", "These states are calculated without spin–orbit coupling, which would split Br 4p, Rb 4p and Sn 5p.", "The remaining notes are on the crystal's structure and ground state.", "The gap of a halide in r²SCAN+rVV10 is typically 25 to 35% too narrow, by our tests."], "structure": {"cell": {"a": 8.198, "c": 14.1}, "sites": [["Rb", "4a", 0, 0, 0.25], ["Sn", "8h", 0.1769, 0.6769, 0], ["Br", "4c", 0, 0, 0], ["Cl", "16l", 0.1701, 0.6701, 0.3671]], "relaxed_in": "r²SCAN+rVV10", "starting_structure": "a calculated one, made by putting other elements into a structure from the Materials Project or the Crystallography Open Database and relaxing it with the learned potential PET-OMat"}, "values": {"filled_shells": {"Rb 4p": {"electrons_per_atom": 6.0, "centre_eV": -9.26, "lower_mark_eV": -9.3, "upper_mark_eV": -9.2}, "Sn 5s": {"electrons_per_atom": 1.9, "centre_eV": -4.32, "lower_mark_eV": -7.4, "upper_mark_eV": -0.2}, "Sn 5p": {"electrons_per_atom": 1.4, "centre_eV": null, "lower_mark_eV": null, "upper_mark_eV": -0.9}, "Br 4p": {"electrons_per_atom": 5.4, "centre_eV": -2.28, "lower_mark_eV": -4.8, "upper_mark_eV": -1.0}, "Cl 3p": {"electrons_per_atom": 5.5, "centre_eV": -2.02, "lower_mark_eV": -3.7, "upper_mark_eV": -0.8}}, "shares_within_0.3_eV_of_the_valence_band_top_percent": {"Cl 3p": 50, "Sn 5s": 30, "Br 4p": 10, "Sn 5p": 9, "the rest": 1}, "shares_within_0.3_eV_of_the_conduction_band_bottom_percent": {"Sn 5p": 92, "Br 4p": 2, "Cl 3p": 1, "the rest": 4}, "shares_of_the_highest_filled_state_percent": {"Cl 3p": 49, "Sn 5s": 29, "Br 4p": 13, "Sn 5p": 8, "the rest": 1}, "shares_of_the_lowest_empty_state_percent": {"Sn 5p": 97, "the rest": 3}}, "ground_state": {"method": "r²SCAN+rVV10", "program": "our DFT code", "energy_above_hull_meV_per_atom": 14, "magnetic_order": "none"}, "notes_on_the_results": {"notes": ["Part of Sn 5p lies far down, among the s bands, which pull its lower mark down to −14.4 eV, and can pull its centre too, which comes out at −4.29 eV, so neither is given as a value.", "The highest energy at which Rb 4p holds most of the states is −9.20 eV, and the next band begins 2.75 eV above that."]}, "run_times": {"this_property": ["Our DFT code, r²SCAN+rVV10 single point with density of states (16 atoms, 4×4×4 k-mesh, 8×8×8 k-mesh for the density of states): 32 s on 16 vCPUs (Intel Xeon)."]}}